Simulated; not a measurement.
{"formula": "Y2RuPt3Al4", "space_group": "P-4m2", "property": "optical response and colour of a metal", "method": {"name": "r²SCAN", "program": "dft", "known_error": "In our tests on 21 metals, its reflectance near 633 nm missed the measured one by 4 percentage points in the median, but by 19 to 28 in copper, TiN and AuAl₂, and in an earlier test by 38 in VN."}, "notes": ["The spectrum is that of independent particles, without local fields or spin–orbit coupling. The free electrons' damping isn't calculated, but taken as 0.1 eV. The transitions between bands are smeared by 0.1 eV, and their lifetimes, which would smooth peaks and dips, are left out.", "A reflectance is a flat surface's at normal incidence, and the colour is that of its mirror reflection in daylight. They and ε are means over polarisations. The film is free-standing and has that mean ε, and the sunlight is AM1.5G. The sphere is far smaller than the wavelength, and a value for a range is a mean over photon energy.", "The lowest plasmon is taken as the first energy at which ε₁ rises through zero with an ε₂ under 2, or under 5 if that zero is sharp. The strongest peak of energy loss can lie far higher. Over 8 eV ε₁ often grazes zero, so the plasmon can be many eV wide, and another zero could have counted. Its energy hasn't been tested against measurement."], "values": {"unscreened_plasma_energy_of_free_electrons_eV": 4.22, "least_unscreened_plasma_energy_over_polarisations_eV": 3.47, "polarisation_of_plasmon_and_onset": "across c", "lowest_plasmon_eV": 16.91, "interband_onset_eV": null, "reflectance_percent": {"450 nm": 56, "550 nm": 56, "633 nm": 56, "650 nm": 56}, "permittivity_at_633_nm": {"ε1": -3.3, "ε2": 19}, "interband_ε2": {"0.5 eV": 82, "0.75 eV": 34, "1 eV": 35, "1.25 eV": 25, "1.5 eV": 21, "2 eV": 18, "3 eV": 7.9, "5 eV": 6.8}, "plasmonic_quality_−ε1/ε2_at_633_nm": 0.18, "colour_CIELAB": {"L*": 79, "a*": 1, "b*": 1, "C*": 1}, "sunlight_absorbed_by_an_opaque_piece_percent": 40, "daylight_through_a_10_nm_film_percent": 27, "width_of_hyperbolic_range_eV": 0.0, "absorption_of_a_small_sphere_in_water_um2_per_um3": {"400 to 700 nm": 21, "700 to 1350 nm": 5.8}, "mean_interband_ε2_from_800_to_2500_nm": 34}, "structure": {"cell": {"a": 4.265, "c": 9.981}, "sites": [["Y", "2g", 0, 0.5, 0.236], ["Ru", "1a", 0, 0, 0], ["Pt", "1b", 0.5, 0.5, 0], ["Pt", "2g", 0, 0.5, 0.633], ["Al", "1c", 0.5, 0.5, 0.5], ["Al", "1d", 0, 0, 0.5], ["Al", "2g", 0, 0.5, 0.8774]], "relaxed_in": "r²SCAN", "starting_structure": "a calculated one from the Alexandria database"}, "ground_state": {"method": "r²SCAN", "program": "dft", "energy_above_hull_meV_per_atom": 53, "magnetic_order": "none"}, "notes_on_the_results": {"notes": ["The free electrons' plasma energy is 4.22 eV (4.6 across c and 3.5 along c). The plasmon is given for light polarised across c, where the crystal conducts best. That polarisation's ε₁ first rises through zero at 1.45 eV, but with an ε₂ of 22 that is too damped to count as a plasmon. The lowest zero that is sharp, or has little loss, is the plasmon at 16.91 eV.", "Up to 8 eV, the mean ε₂ of the transitions between bands has a local peak of 9.6 at 4.0 eV. For light polarised across c, the ε₂ of the transitions between bands is already over 1 at 0.3 eV, the lowest energy that is looked at, so no onset is given. A clear window, in which it stays under 1 just above the plasmon, is looked for only where the plasmon lies under 5 eV.", "Between 0.5 and 5 eV, a small sphere of it in water absorbs with its most prominent peak at 3.24 eV, where its cross-section for each volume is 49 μm² per μm³ and ε is −1.8 + 6.1i for the polarisation that absorbs most. By 5 eV that cross-section has risen further, to 61. The sphere's plasmon needs ε₁ near −3.5 and a small ε₂.", "From 5.08 eV to 5.63 eV, ε₁ is negative for one polarisation and positive for another, and that is the widest of several such stretches. But to count as hyperbolic it has to be larger in size than ε₂ in both, and no such range is 0.05 eV wide. Within that stretch it comes nearest at 5.45 eV, where ε is 0.35 + 7.0i across c and −0.34 + 7.1i along c."]}, "run_times": {"this_property": ["r²SCAN single point with independent-particle optics (10 atoms, 294 k-points, 147-point k-mesh for the optics, 140 bands, k·p interpolation between the k-points): 81 s on 4 vCPUs (AMD EPYC)."]}}